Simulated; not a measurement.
{"formula": "Zr6TiZn5", "space_group": "Cmmm", "property": "electric field gradients and quadrupole couplings", "method": {"name": "r²SCAN", "program": "dft", "known_error": "In our tests on 74 crystals, none a known magnet or with a U, 83 quadrupole couplings lay typically 10% from the measured ones, but small ones can be far off, and in four salts with nearly degenerate d orbitals Fe's Mössbauer splittings were mostly 1.6 to 3 times too large."}, "notes": ["The gradients are for atoms at rest. Vzz is the tensor's principal value of largest size. A coupling is the size of eQVzz/h, for the isotope's tabulated quadrupole moment Q (Stone, IAEA, INDC(NDS)-0833, 2021). A site's number counts its element's sites in the structure's order.", "The gradients are those of the magnetic state, whose order, uneven filling of the orbitals or slight distortion can give a site a gradient or an asymmetry that the structure's symmetry forbids. Where it makes a site's atoms differ, the largest is given. An NQR line leaves out the hyperfine field of that order, which would split it.", "The remaining notes are on the crystal's structure and ground state.", "r²SCAN can give a metal moments that are too large, or that the real one lacks, and can choose the wrong order."], "caution": "Some of these results are doubtful; see the notes after them.", "structure": {"cell": {"a": 4.732, "b": 14.204, "c": 6.719}, "sites": [["Zr", "4k", 0, 0, 0.2574], ["Zr", "8n", 0, 0.3304, 0.2497], ["Ti", "2b", 0.5, 0, 0], ["Zn", "2c", 0.5, 0, 0.5], ["Zn", "4i", 0, 0.1585, 0], ["Zn", "4j", 0, 0.1665, 0.5]], "relaxed_in": "r²SCAN", "starting_structure": "a calculated one from the Alexandria database"}, "values": {"sites": {"Zr1": {"Vzz_1e21_V_per_m2": 1.19, "asymmetry": 0.5, "isotope": "91Zr", "quadrupole_coupling_size_MHz": 5.08, "highest_NQR_line_MHz": 1.46}, "Zr2": {"Vzz_1e21_V_per_m2": -0.65, "asymmetry": 0.91, "isotope": "91Zr", "quadrupole_coupling_size_MHz": 2.77, "highest_NQR_line_MHz": 0.744}, "Ti": {"Vzz_1e21_V_per_m2": 0.45, "asymmetry": 0.15, "isotope": "49Ti", "quadrupole_coupling_size_MHz": 2.68, "highest_NQR_line_MHz": 0.574}, "Zn1": {"Vzz_1e21_V_per_m2": -1.84, "asymmetry": 0.0, "Vzz_axis": "along c", "isotope": "67Zn", "quadrupole_coupling_size_MHz": 5.41, "highest_NQR_line_MHz": 1.62}, "Zn2": {"Vzz_1e21_V_per_m2": 1.39, "asymmetry": 0.48, "Vzz_axis": "along c", "isotope": "67Zn", "quadrupole_coupling_size_MHz": 4.09, "highest_NQR_line_MHz": 1.18}, "Zn3": {"Vzz_1e21_V_per_m2": -0.51, "asymmetry": 0.02, "Vzz_axis": "along c", "isotope": "67Zn", "quadrupole_coupling_size_MHz": 1.5, "highest_NQR_line_MHz": 0.449}}}, "ground_state": {"method": "r²SCAN", "program": "dft", "energy_above_hull_meV_per_atom": 21, "magnetic_order": "antiferromagnetic"}, "notes_on_the_results": {"notes": ["At Zr1, Zr2 and Ti, a coarser mesh of k-points may change the gradient by up to a quarter, or by 0.04 × 10²¹ V/m² where it is small.", "Where the asymmetry is near 1, Vzz's sign and axis say little."]}, "run_times": {"this_property": ["r²SCAN single point with electric field gradients, 2 runs (24 atoms, spin-polarised): 82 s (192 k-points) and 3.8 min (640 k-points) on 16 vCPUs (AMD EPYC)."]}}